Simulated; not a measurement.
{"formula": "Li2InGaTe4", "space_group": "I-4", "property": "band gap", "method": {"name": "HSE06, without phonons or spin–orbit coupling, but for the values that name the coupling", "program": "dft", "known_error": "In our tests on 150 semiconductors to which it gave 1 to 4 eV, HSE06 missed the measured gap by 0.3 eV on average, and was up to about 1 eV too narrow in ionic ones."}, "notes": ["The change that spin–orbit coupling makes to the gap is from HSE06 made self-consistent with it.", "In our tests on 16 gaps under 4 eV, HSE06 with the coupling was 0.2 eV narrower than measured on average, and it can be 1 eV narrower in an ionic crystal."], "structure": {"cell": {"a": 6.387, "c": 12.185}, "sites": [["Li", "2a", 0, 0, 0], ["Li", "2c", 0, 0.5, 0.25], ["In", "2b", 0, 0, 0.5], ["Ga", "2d", 0, 0.5, 0.75], ["Te", "8g", 0.2361, 0.2539, 0.8699]], "relaxed_in": "r²SCAN+rVV10", "starting_structure": "a calculated one from the Open Quantum Materials Database"}, "values": {"band_gap_eV": 2.47, "gap_type": "direct", "valence_top_at": "Γ", "conduction_bottom_at": "Γ", "least_direct_gap_eV": 2.47, "band_gap_with_spin_orbit_eV": 2.18, "least_direct_gap_with_spin_orbit_eV": 2.18}, "ground_state": {"method": "r²SCAN+rVV10", "program": "dft", "energy_above_hull_meV_per_atom": 1, "band_gap_eV": 2.08, "band_gap_with_spin_orbit_eV": 1.81, "magnetic_order": "none"}, "run_times": {"this_property": ["HSE06 single point with band energies, 2 runs (8 atoms, bands at 1 k-point): 9 s (4×4×4 k-mesh) and 9 s (16 k-points) on 16 vCPUs.", "HSE06+SOC single point with band energies (8 atoms, 16 k-points, bands at 1 k-point): 46 s on 16 vCPUs (Intel Xeon).", "Together these used 17 vCPU-minutes."]}}